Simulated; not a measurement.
{"formula": "Gd2Cu2Cd", "space_group": "P4/mbm", "property": "relaxed structure and formation energy", "method": {"name": "r²SCAN", "program": "dft", "known_error": "On alloys and other crystals with few anions or none in our tests, it missed measured formation enthalpies by 0.05 eV per atom and volumes by 1.5% on average. Its competing phases and elements may have used one too. Put on one zero, their energies agreed within 0.13 meV per atom in nine of ten, but about one magnetic run in fifty ended in another state."}, "notes": ["A learned potential took the relaxation's first steps, and DFT finished it. No distortion of lower symmetry was looked for, except any that an order of spins or orbitals brings, so the crystal may be unstable against one.", "The hull is built from a list of measured and predicted phases of these elements, in the same method. Most of those were relaxed by a learned potential and then loosely by DFT, which in a few left the potential's cell as it was.", "In our tests the cohesive energies of 22 transition metals missed by 0.4 eV per atom on average, and a compound carries its elements' errors in proportion.", "The states at the Fermi level are averaged over about 0.1 eV.", "The formation energy is relative to ferromagnetic hcp Gd, fcc Cu and hcp Cd.", "r²SCAN can choose the wrong magnetic order in a metal."], "values": {"formation_energy_eV_per_atom": -0.263, "energy_above_hull_meV_per_atom": 11, "cohesive_energy_eV_per_atom": 3.64, "band_gap_eV": 0.0, "states_at_fermi_level_per_eV_per_atom": 0.73, "unenhanced_sommerfeld_coefficient_mJ_per_K2_per_mol_of_atoms": 1.73, "density_g_per_cm3": 8.56, "volume_Å3_per_atom": 21.5, "magnetic_order": "ferromagnetic", "kind_of_order_is_decided_in_this_method": true, "net_moment_μB_per_formula_unit": 15.46, "dimensions_of_bonding": 3, "is_polar": false, "nearest_neighbours_Å": {"Cu–Cu": 2.54, "Gd–Cu": 2.9, "Cu–Cd": 3.0}, "neighbours": {"Gd": "6 Cu (2 at 2.90 and 4 at 2.94 Å), 4 Cd at 3.37 Å and 3 Gd (1 at 3.71 and 2 at 3.80 Å)", "Cu": "1 Cu at 2.54 Å, 6 Gd (2 at 2.90 and 4 at 2.94 Å) and 2 Cd at 3.00 Å", "Cd": "4 Cu at 3.00 Å and 8 Gd at 3.37 Å"}, "shortest_distances_of_other_pairs_Å": {"Cd–Cd": 3.8}, "lowest_mixture_of_other_formulas": [{"formula": "GdCu2", "space_group": "Imma", "share_of_atoms": 0.6, "formation_energy_eV_per_atom": -0.202, "structure_is_from": "the Materials Project"}, {"formula": "GdCd", "space_group": "Pm-3m", "share_of_atoms": 0.4, "formation_energy_eV_per_atom": -0.36, "structure_is_from": "the Materials Project"}], "energy_above_that_mixture_meV_per_atom": 1}, "structure": {"cell": {"a": 7.525, "c": 3.798}, "sites": [["Gd", "4g", 0.1742, 0.6742, 0], ["Cu", "4h", 0.3807, 0.8807, 0.5], ["Cd", "2b", 0, 0, 0.5]], "relaxed_in": "r²SCAN", "before_relaxation": {"source": "a calculated one from the Open Quantum Materials Database", "space_group": "P4/mbm", "cell": {"a": 7.535, "c": 3.784}, "sites": [["Gd", "4g", 0.1754, 0.6754, 0], ["Cu", "4h", 0.3802, 0.8802, 0.5], ["Cd", "2b", 0, 0, 0.5]]}}, "notes_on_the_results": {"notes": ["The crystal lies 11 meV per atom above another structure of this formula, one built by analogy with a form of Nd₂Cu₂Cd, in space group Cmmm. That structure has a formation energy of −0.274 eV per atom and 21.7 Å³ per atom, and is listed with 5 atoms in its primitive cell. On its own mesh of k-points, that structure's gap is zero in r²SCAN.", "The relaxed crystal is itself among the listed phases, one built by analogy with a form of Tb₂Cu₂Cd."]}, "run_times": {"relaxation_and_ground_state": ["r²SCAN single point, 5 runs (10 atoms, spin-polarised): from 18 s (54 k-points) to 71 s (216 k-points, light settings) on 4 vCPUs (AMD EPYC), summing to 3.0 min.", "r²SCAN single point, 11 runs (spin-polarised): from 18 s (20 atoms, 108 k-points, light settings) to 88 s (40 atoms, 100 k-points) on 16 vCPUs (AMD EPYC), summing to 6.3 min.", "r²SCAN relaxation, 4 runs (spin-polarised): from 37 s (10 atoms, 180 k-points, 6 steps) to 1.8 min (40 atoms, 75 k-points, 4 steps) on 16 vCPUs (AMD EPYC), summing to 5.0 min.", "r²SCAN single point with band energies (10 atoms, 400 k-points, bands at 128 k-points, spin-polarised): 31 s on 16 vCPUs (AMD EPYC).", "Together these used 3.3 vCPU-hours."]}}